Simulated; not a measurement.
{"formula": "TaW4Ge2Si8", "space_group": "I4/mmm", "property": "Bader charges", "method": {"name": "r²SCAN, with Bader's analysis of the density", "program": "our DFT code", "known_error": "In our tests on over 100 crystals, our DFT code's and VASP's mean charges of an element differed by 0.01 e in the median, and by about 0.3 e at most, in perchlorates, where our DFT code's match a calculation with all the electrons."}, "notes": ["Sites are numbered by element in the order of the structure's list, and are given only where an element's atoms differ by 0.05 e or more.", "A Bader charge is not an oxidation state: in a salt it's usually smaller, and in an alloy it also counts how the atoms share the space.", "Our own script averages the atoms' charges, and gives any maximum of the density on a bond between two like atoms of a non-metal or metalloid to those atoms.", "Electrons between the atoms, as in an electride, count as an atom's unless the density has a maximum there.", "The values leave out spin–orbit coupling."], "values": {"mean_charges_e": {"Ta": 0.97, "W": 0.14, "Ge": -0.46, "Si": -0.08}, "charges_of_unlike_sites_e": {"Si1": -0.12, "Si2": -0.06, "Si3": -0.06, "Si4": -0.06}, "mean_basin_volumes_Å3": {"Ta": 13.9, "W": 15.4, "Ge": 15.1, "Si": 12.9}}, "structure": {"cell": {"a": 3.239, "c": 39.79}, "sites": [["Ta", "2a", 0, 0, 0], ["W", "4e", 0, 0, 0.2011], ["W", "4e", 0, 0, 0.3965], ["Ge", "4e", 0, 0, 0.4644], ["Si", "4e", 0, 0, 0.0707], ["Si", "4e", 0, 0, 0.1355], ["Si", "4e", 0, 0, 0.2666], ["Si", "4e", 0, 0, 0.3313]], "relaxed_in": "r²SCAN", "starting_structure": "a calculated one, made by putting other elements into a structure from the Materials Project or the Crystallography Open Database and relaxing it with the learned potential PET-OMat"}, "ground_state": {"method": "r²SCAN", "program": "our DFT code", "energy_above_hull_meV_per_atom": 55, "magnetic_order": "none"}, "run_times": {"this_property": ["Our DFT code, r²SCAN single point with Bader charges (15 atoms, 484 k-points): 59 s on 4 vCPUs (AMD EPYC)."]}}